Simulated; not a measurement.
{"material": "amorphous Ge₂₆Te₆₇Se₇", "nominal_atomic_percent": {"Ge": 26.0, "Se": 7.0, "Te": 67.0}, "how_its_cells_were_made": "A learned potential (a NEP) cooled 6 melts of about 100 atoms (starting temperature 1200 K) at 0.7 K/ps, under 0.3 GPa, and another, PET-MAD, annealed them. VASP, in r²SCAN+rVV10 without spin, then relaxed each glass's atoms and volume at 0 K. The melts were cooled under a load, which was chosen to bring six trial glasses near their measured densities. So fast a quench leaves more disorder than a real glass has, and the composition may really crystallise or unmix.", "cell": "Number 4 of 6. One cell's values scatter about the glass's.", "atoms_in_the_cell": {"Ge": 26, "Se": 7, "Te": 67}, "structure": {"method": "A learned potential's quench, last relaxed in r²SCAN+rVV10 by our DFT code.", "cubic_cell_side_angstrom": 15.163, "positions_angstrom": {"Ge": [[6.56, 14.36, 5.29], [14.78, 1.85, 3.6], [2.16, 9.62, 8.95], [13.55, 9.61, 4.95], [4.49, 12.53, 3.1], [2.18, 13.12, 9.47], [5.6, 5.28, 13.15], [3.4, 6.47, 7.19], [1.09, 7.19, 3.98], [2.81, 4.65, 10.74], [12.61, 12.47, 7.21], [4.46, 10.13, 10.11], [12.37, 11.62, 14.02], [5.48, 12.28, 8.97], [8.92, 14.2, 8.26], [14.3, 5.73, 4.48], [6.1, 7.04, 9.93], [10.56, 3.25, 2.76], [14.74, 3.99, 12.32], [7.61, 14.82, 11.45], [2.63, 0.14, 1.97], [2.75, 9.64, 1.76], [10.79, 9.04, 0.71], [8.59, 0.32, 14.47], [0.29, 0.49, 11.67], [3.05, 2.38, 13.97]], "Se": [[0.46, 2.6, 10.57], [1.43, 7.51, 8.01], [6.67, 13.48, 3.02], [9.75, 0.21, 12.37], [0.09, 14.16, 9.83], [13.28, 10.15, 7.22], [0.77, 9.5, 4.62]], "Te": [[11.75, 12.41, 9.61], [5.45, 7.99, 7.61], [1.21, 2.4, 5.5], [2.83, 14.22, 4.43], [9.3, 9.21, 6.68], [3.84, 4.14, 8.24], [8.36, 2.86, 15.05], [7.5, 9.13, 10.59], [4.14, 2.2, 1.22], [12.23, 9.34, 12.32], [2.43, 0.0, 13.09], [5.97, 8.11, 0.31], [12.27, 6.32, 7.75], [11.15, 0.07, 9.35], [9.6, 9.54, 13.59], [7.13, 2.79, 6.18], [3.97, 9.99, 14.65], [4.3, 14.62, 9.26], [10.0, 2.89, 9.38], [4.86, 5.29, 0.43], [14.17, 7.64, 13.51], [4.42, 9.99, 3.75], [12.4, 7.44, 4.1], [4.75, 1.08, 5.3], [1.87, 11.67, 7.32], [11.3, 2.66, 5.41], [3.01, 11.84, 11.7], [1.26, 4.23, 14.3], [12.71, 0.28, 4.39], [1.11, 11.68, 1.94], [4.79, 3.01, 12.02], [14.76, 6.33, 11.1], [11.96, 4.62, 10.37], [6.32, 12.04, 6.47], [8.81, 6.95, 5.04], [7.43, 10.63, 0.33], [9.81, 8.31, 9.19], [14.73, 12.77, 13.6], [0.13, 0.43, 1.45], [7.77, 12.45, 10.39], [13.39, 0.07, 13.17], [7.5, 4.82, 10.07], [8.84, 0.59, 5.62], [13.28, 9.86, 0.81], [14.24, 14.46, 6.57], [8.09, 6.01, 1.0], [9.91, 5.03, 6.93], [1.25, 9.71, 12.69], [8.09, 1.95, 2.53], [9.98, 14.29, 1.25], [4.14, 7.03, 11.74], [8.16, 5.61, 12.64], [10.85, 6.44, 0.89], [15.05, 9.95, 10.26], [13.95, 4.08, 2.49], [7.16, 1.0, 9.22], [11.78, 1.22, 1.3], [3.26, 13.01, 0.7], [12.34, 3.32, 12.96], [3.47, 6.34, 4.58], [12.32, 11.47, 3.48], [6.25, 14.56, 13.69], [9.29, 10.43, 2.37], [7.42, 4.5, 3.72], [14.38, 4.5, 6.77], [1.56, 7.36, 1.41], [10.6, 12.53, 5.55]]}}, "density": {"method": "The volume that VASP's r²SCAN+rVV10 gave after the learned potential's quench.", "known_error": "It was about 4% under the measured density in 32 chalcogenide glasses and films.", "g_per_cm3": 5.23}, "thermal_conductivity": {"method": "Calculated by the harmonic theory of Allen and Feldman, in r²SCAN+rVV10 without spin, by our plane-wave PAW DFT code. That relaxed the cell's atoms again at its volume, to 0.003 eV/Å, and found its force constants by perturbation theory, at 300 eV and Γ. They were interpolated to 4×4×4 wavevectors, with the long-ranged forces of the Born charges. A mode's diffusivity sums its couplings to the others by the heat flux, and we gave that sum's delta function a Gaussian's standard deviation of 0.29 meV, which is four spacings of the lower half of the modes. The modes have Bose–Einstein statistics, and the structure is frozen at every temperature. Anharmonicity, the long free paths of sound waves, any electrons' heat and a film's interfaces are left out.", "known_error": "It usually reads low, and it failed its check on changes. For about 35 chalcogenide glasses and films at room temperature, it gave a median of about 0.75 of the measured value, and 0.6 to 1.15 for eight in ten. Most bulk selenides read about 0.7, as did Ge₂Sb₂Te₅, the best-measured film, while one laboratory's films and two Te-rich glasses mostly read high. It followed the changes among bulk Ge–Ga–Se glasses, but among like tellurides it did worse than assuming none. Other temperatures are unchecked, and many such glasses soften or crystallise below 600 K.", "at_300_k_w_per_m_k": 0.132, "along_x_y_and_z_at_300_k_w_per_m_k": [0.122, 0.153, 0.121], "by_temperature_w_per_m_k": {"100 K": 0.124, "150 K": 0.129, "200 K": 0.13, "250 K": 0.131, "300 K": 0.132, "400 K": 0.132, "500 K": 0.133, "600 K": 0.133}}, "dielectric_response": {"method": "Perturbation theory in r²SCAN+rVV10 by our DFT code, on one shifted k-point, with the ions' part from the harmonic modes at Γ. One soft mode can dominate that part in a cell.", "known_error": "These weren't checked against measurements, and defect levels in a quenched cell's gap can inflate them. In 99 chalcogenide cells the electronic constant was a median 6% above that of a method in VASP, and the static one 9%. In this cell, the program warned that the k-points may be too few for this response.", "electronic_dielectric_constant": 17.2, "static_dielectric_constant": 33.5, "mean_born_charges_e": {"Ge": 2.09, "Se": -1.68, "Te": -0.64}}, "run_times": ["r²SCAN+rVV10 relaxation, perturbation theory with a field and Allen–Feldman sums in our DFT code (100 atoms): 3,160 s on 16 vCPUs (AMD EPYC)."]}